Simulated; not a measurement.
{"formula": "Rb2UBr4Cl2", "space_group": "C2/m", "property": "band gap", "method": {"name": "HSE06, without phonons or spin–orbit coupling", "program": "dft", "known_error": "We have no test on such magnets, and in our tests on four magnetic dioxides of actinides HSE06 missed the measured gap by 0.3 eV on average."}, "notes": ["Spin–orbit coupling, which is left out, splits a partly filled f shell, and may change this gap markedly.", "Coordinates of k are in the reciprocal axes of the conventional cell.", "The remaining notes are on the crystal's structure and ground state.", "The ground state's moments on uranium are the spins alone, without the orbital moments that spin–orbit coupling brings. The real moments on uranium, and their order, may be quite different, or they may vanish.", "r²SCAN+U can choose the wrong magnetic order, or give one to a crystal that really has none."], "caution": "The crystal's structure or ground state is in some doubt; see the notes after the results.", "values": {"band_gap_eV": 3.0, "gap_type": "direct", "valence_top_at": "zone-boundary point k = (0, 0, 0.5)", "conduction_bottom_at": "zone-boundary point k = (0, 0, 0.5)", "least_direct_gap_eV": 3.0, "band_gap_with_spin_orbit_eV": null, "sizes_of_the_largest_moments_within_atomic_spheres_μB": {"U": 1.87}}, "structure": {"cell": {"a": 12.86, "b": 7.789, "c": 6.35, "beta": 96.35}, "sites": [["Rb", "4i", 0.3398, 0, 0.7205], ["U", "2a", 0, 0, 0], ["Br", "8j", 0.0998, 0.2571, 0.7874], ["Cl", "4i", 0.1558, 0, 0.2967]], "relaxed_in": "r²SCAN+U (U = 1 eV on uranium)", "starting_structure": "a calculated one from the Alexandria database"}, "ground_state": {"method": "r²SCAN+U", "program": "dft", "energy_above_hull_meV_per_atom": 6, "band_gap_eV": 1.73, "band_gap_with_spin_orbit_eV": 1.47, "magnetic_order": "ferromagnetic", "kind_of_order_is_decided_in_this_method": false}, "notes_on_the_results": {"notes": ["Both edges belong to the majority spin.", "The valence bands are as high at the zone-boundary point k = (1, 0, −0.5), to within 0.01 eV.", "HSE06 with spin–orbit coupling isn't set up here for magnets. The change that the coupling makes in r²SCAN+U would leave a gap of 2.73 eV, but what it does to this partly filled shell there needn't hold in HSE06.", "The remaining notes are on the crystal's structure and ground state.", "The magnetic order is undecided, since the lowest states are too close to rank with confidence.", "The gap depends on the order: in r²SCAN+U and on the same k-points, another state, with opposed spins and no net moment, has a gap that is 0.10 eV wider."]}, "run_times": {"this_property": ["HSE06 single point with band energies, 2 runs (9 atoms, 36 k-points, bands at 3 k-points, spin-polarised): 7.0 to 59 min each on 16 vCPUs.", "PBEsol+U single point, 2 runs (9 atoms, 9 k-points, spin-polarised): 10 to 20 s each on 4 vCPUs (Intel Xeon).", "PBEsol+U search for the lowest filling of the orbitals (9 atoms, 9 k-points, spin-polarised, light settings): 2.7 min on 4 vCPUs (Intel Xeon).", "Together these used 18 vCPU-hours."]}}